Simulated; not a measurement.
{"formula": "Ba8PdAg2Au", "space_group": "P2/m", "property": "relaxed structure and formation energy", "method": {"name": "r²SCAN", "program": "dft", "known_error": "On alloys and other crystals with few anions or none in our tests, it missed measured formation enthalpies by 0.05 eV per atom and volumes by 1.5% on average. Its competing phases and elements may have used any of our builds. Put on one zero, their energies agreed within 0.13 meV per atom in nine of ten, but about one magnetic run in fifty ended in another state."}, "notes": ["A learned potential took the relaxation's first steps, and DFT finished it. No distortion of lower symmetry was looked for, except any that an order of spins or orbitals brings, so the crystal may be unstable against one.", "The values with spin–orbit coupling rest on a further run, with no atom moved. All the others leave it out.", "The hull is built from a list of measured and predicted phases of these elements, in the same method. Most of those were relaxed by a learned potential and then loosely by DFT, which in a few left the potential's cell as it was.", "In our tests the cohesive energies of 22 transition metals missed by 0.4 eV per atom on average, and a compound carries its elements' errors in proportion.", "The states at the Fermi level are averaged over about 0.1 eV.", "A label such as Ba1 counts that element's sites, in the structure's order.", "The formation energy is relative to bcc Ba, fcc Pd (ferromagnetic in r²SCAN, unlike the real metal; the moments lower that metal by about 10 meV per Pd atom), fcc Ag and fcc Au.", "Our list of phases has no other structure of this formula, so none was compared."], "structure": {"cell": {"a": 7.731, "b": 9.671, "c": 7.935, "beta": 90.05}, "sites": [["Ba", "2m", 0.2624, 0, 0.6884], ["Ba", "2n", 0.2705, 0.5, 0.681], ["Ba", "4o", 0.2187, 0.243, 0.1723], ["Pd", "1a", 0, 0, 0], ["Ag", "2l", 0.5, 0.2466, 0.5], ["Au", "1b", 0, 0.5, 0]], "relaxed_in": "r²SCAN", "before_relaxation": {"source": "a calculated one from the Alexandria database", "space_group": "P2/m", "cell": {"a": 7.72, "b": 9.708, "c": 7.99, "beta": 90.04}, "sites": [["Ba", "2m", 0.2523, 0, 0.6797], ["Ba", "2n", 0.2605, 0.5, 0.673], ["Ba", "4o", 0.2281, 0.2425, 0.1647], ["Pd", "1a", 0, 0, 0], ["Ag", "2l", 0.5, 0.2466, 0.5], ["Au", "1b", 0, 0.5, 0]]}}, "values": {"formation_energy_eV_per_atom": -0.322, "energy_above_hull_meV_per_atom": 29, "cohesive_energy_eV_per_atom": 2.79, "band_gap_eV": 0.0, "states_at_fermi_level_per_eV_per_atom": 0.86, "unenhanced_sommerfeld_coefficient_mJ_per_K2_per_mol_of_atoms": 2.03, "density_g_per_cm3": 4.53, "volume_Å3_per_atom": 49.44, "magnetic_order": "none", "formation_energy_with_spin_orbit_eV_per_atom": -0.321, "band_gap_with_spin_orbit_eV": 0.0, "states_at_fermi_level_with_spin_orbit_per_eV_per_atom": 0.84, "dimensions_of_bonding": 3, "is_polar": false, "nearest_neighbours_Å": {"Ba–Pd": 3.2, "Ba–Au": 3.28, "Ba–Ag": 3.35}, "neighbours": {"Ba1": "1 Pd at 3.20 Å and 2 Ag at 3.36 Å", "Ba2": "1 Au at 3.28 Å and 2 Ag at 3.35 Å", "Ba3": "1 Pd at 3.20 Å, 1 Au at 3.30 Å and 1 Ag at 3.39 Å", "Pd": "6 Ba at 3.20 Å [octahedron, angles 86 to 94°]", "Ag": "6 Ba (2 at 3.35, 2 at 3.36 and 2 at 3.39 Å) [octahedron, angles 86 to 92°]", "Au": "6 Ba (2 at 3.28 and 4 at 3.30 Å) [octahedron, angles 82 to 98°]"}, "lowest_mixture_of_other_formulas": [{"formula": "BaAg", "space_group": "Pnma", "share_of_atoms": 0.333, "formation_energy_eV_per_atom": -0.267, "structure_is_from": "the Materials Project"}, {"formula": "Ba3Au", "space_group": "P6_322", "share_of_atoms": 0.333, "formation_energy_eV_per_atom": -0.436, "structure_is_from": "our own calculations"}, {"formula": "Ba10Pd3", "space_group": "C2", "share_of_atoms": 0.271, "formation_energy_eV_per_atom": -0.328, "structure_is_from": "our own calculations"}, {"formula": "Ba2Pd", "space_group": "R3m", "share_of_atoms": 0.062, "formation_energy_eV_per_atom": -0.452, "structure_is_from": "OQMD"}], "energy_above_that_mixture_meV_per_atom": 29}, "notes_on_the_results": {"notes": ["No lower state came from starting with parallel spins."]}, "run_times": {"relaxation_and_ground_state": ["The learned potential PET-MAD, first guess at the structure, which DFT may not use (12 atoms): 14 s on 4 vCPUs (AMD EPYC).", "r²SCAN single point, 2 runs (12 atoms): 22 s (60 k-points, light settings) and 52 s (16 k-points, spin-polarised) on 4 vCPUs (AMD EPYC).", "r²SCAN single point, 2 runs (12 atoms, 60 k-points, spin-polarised, light settings): 25 to 37 s each on 16 vCPUs (AMD EPYC).", "r²SCAN relaxation, 2 runs (12 atoms): 21 s (150 k-points, 3 steps) and 22 s (72 k-points, 5 steps) on 16 vCPUs (AMD EPYC).", "r²SCAN single point with band energies (12 atoms, 72 k-points, bands at 138 k-points): 24 s on 16 vCPUs (AMD EPYC).", "r²SCAN single point with density of states (12 atoms, 36 k-points, 288-point k-mesh for the density of states): 19 s on 16 vCPUs (AMD EPYC).", "r²SCAN+SOC single point with density of states (12 atoms, 36 k-points, 288-point k-mesh for the density of states): 91 s on 16 vCPUs (AMD EPYC).", "Together these used 70 vCPU-minutes."]}}